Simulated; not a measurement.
{"series": "Capture at the levels of Sn_Hf–Sr_Hf in monoclinic HfO₂", "what_changes": "the charge", "about": "These values are gathered from the members' own records, and the series may have further members that aren't given here. A pair of members is compared in the methods that have both. The methods disagree on it if two put it in opposite orders, each by more than any stated margin, and it's otherwise too close to tell if one is within that margin. Signs are counted likewise. A percentage is null where the mean size is within the margin. Agreement between methods doesn't show that they're right.", "quantities": [{"quantity": "the level above the valence band, in eV", "methods_and_checks": ["DFT, in supercells of 120 to 224 sites, with the screened hybrid HSE06, r²SCAN with 1/ε∞ of exact exchange (DD-r²SCAN), the middle-range hybrid HISS and plain r²SCAN. Each has its own band edges and its own curves, along the line between the two charges' minima. A small v is a vacancy. HSE06's levels passed their lab check, missing 55 measured ones, mostly in Si, Ge and GaN, by 0.13 eV on average (10% of the gap), while HISS's and r²SCAN's failed it. HSE06's differences within a host missed by 0.14 eV, nearly their own mean size, its only three in oxides were about 0.4 eV too shallow, and no gate oxide or silicon nitride was checked."], "members": [{"member": "(+1/0)", "note": "Its own record has further notes. It's outside the gap in r²SCAN.", "HSE06": 0.49, "DD-r²SCAN": 0.95, "r²SCAN": -0.09}, {"member": "(0/-1)", "note": "Its own record has further notes.", "HSE06": 1.34, "DD-r²SCAN": 1.62, "HISS": 1.95, "r²SCAN": 0.33}, {"member": "(-1/-2)", "HSE06": 1.35, "DD-r²SCAN": 1.8, "HISS": 1.79, "r²SCAN": 0.7}, {"member": "(-2/-3)", "note": "-3 is never the stable charge. Its own record has further notes.", "HSE06": 5.32, "DD-r²SCAN": 5.91, "HISS": 6.14, "r²SCAN": 4.52}], "agreement": {"margin": 0.03, "all methods": {"on_each_pair's_order": {"agree": 5}}, "DD-r²SCAN against HSE06": {"on_each_member's_sign": {"agree": 4, "disagree": 0}, "on_each_pair's_order": {"agree": 5, "disagree": 0}, "mean_difference": 0.445, "mean_absolute_difference_as_percent_of_the_mean_size": 20.9, "mean_absolute_difference_in_changes_between_members_as_percent_of_their_mean_size": 6.5}, "r²SCAN against HSE06": {"on_each_pair's_order": {"agree": 5, "disagree": 0}, "mean_difference": -0.76, "mean_absolute_difference_as_percent_of_the_mean_size": 35.8, "mean_absolute_difference_in_changes_between_members_as_percent_of_their_mean_size": 9.9}, "HISS against HSE06": {"on_each_member's_sign": {"disagree": 0}, "on_each_pair's_order": {"disagree": 0}, "mean_difference": 0.623, "mean_absolute_difference_as_percent_of_the_mean_size": 23.3, "mean_absolute_difference_in_changes_between_members_as_percent_of_their_mean_size": 9.5}}}, {"quantity": "the mean of the two charges' relaxation energies, in eV", "methods_and_checks": ["DFT, in supercells of 120 to 224 sites, with the screened hybrid HSE06, r²SCAN with 1/ε∞ of exact exchange (DD-r²SCAN), the middle-range hybrid HISS and plain r²SCAN. Each has its own band edges and its own curves, along the line between the two charges' minima. A small v is a vacancy. These missed their lab check: 20 in HSE06, mostly in GaN, were too large by 0.17 eV on average (53% of their mean), as an offset and not a factor, though changes within a host were good to 28%."], "members": [{"member": "(+1/0)", "note": "Its own record has further notes. HSE06's, DD-r²SCAN's and r²SCAN's rest on an extended curve.", "HSE06": 1.2, "DD-r²SCAN": 1.3}, {"member": "(0/-1)", "note": "Its own record has further notes. In HSE06 and r²SCAN the relaxation energy of Sn_Hf–Sr_Hf(0) is from a calculated point that the curves leave out, where the carrier has partly spread.", "HSE06": 3.24, "DD-r²SCAN": 3.37, "HISS": 3.8}, {"member": "(-1/-2)", "note": "HSE06's and r²SCAN's rest on an extended curve.", "HSE06": 1.43, "DD-r²SCAN": 1.47, "HISS": 1.57, "r²SCAN": 1.21}, {"member": "(-2/-3)", "note": "-3 is never the stable charge. Its own record has further notes. HSE06's, DD-r²SCAN's, HISS's and r²SCAN's rest on an extended curve.", "HSE06": 1.28, "DD-r²SCAN": 1.37, "HISS": 1.46, "r²SCAN": 1.16}]}, {"quantity": "the classical barrier to capturing an electron, in eV, where the level is in the gap and the curves give one under 2.5", "methods_and_checks": ["DFT, in supercells of 120 to 224 sites, with the screened hybrid HSE06, r²SCAN with 1/ε∞ of exact exchange (DD-r²SCAN), the middle-range hybrid HISS and plain r²SCAN. Each has its own band edges and its own curves, along the line between the two charges' minima. A small v is a vacancy. These missed their lab check: half of 16 in HSE06 were 0.12 to 2.3 eV where the measured activation energy is under 0.09, so a high one doesn't show that the real capture is slow."], "members": [{"member": "(+1/0)", "note": "Its own record has further notes. HSE06's rests on an extended curve."}, {"member": "(0/-1)", "note": "Its own record has further notes. DD-r²SCAN's and r²SCAN's rest on an extended curve.", "HSE06": 0.0, "DD-r²SCAN": 0.02, "HISS": 0.0, "r²SCAN": 0.01}, {"member": "(-1/-2)"}, {"member": "(-2/-3)", "note": "-3 is never the stable charge. Its own record has further notes. DD-r²SCAN's and r²SCAN's rest on an extended curve.", "DD-r²SCAN": 0.07}]}, {"quantity": "the classical barrier to capturing a hole, in eV, where the level is in the gap and the curves give one under 2.5", "methods_and_checks": ["DFT, in supercells of 120 to 224 sites, with the screened hybrid HSE06, r²SCAN with 1/ε∞ of exact exchange (DD-r²SCAN), the middle-range hybrid HISS and plain r²SCAN. Each has its own band edges and its own curves, along the line between the two charges' minima. A small v is a vacancy. These missed their lab check: half of 16 in HSE06 were 0.12 to 2.3 eV where the measured activation energy is under 0.09, so a high one doesn't show that the real capture is slow."], "members": [{"member": "(+1/0)", "note": "Its own record has further notes. HSE06's and DD-r²SCAN's rest on an extended curve.", "HSE06": 0.09, "DD-r²SCAN": 0.01}, {"member": "(0/-1)", "note": "Its own record has further notes."}, {"member": "(-1/-2)", "note": "HSE06's, DD-r²SCAN's, HISS's and r²SCAN's rest on an extended curve.", "HSE06": 0.0, "DD-r²SCAN": 0.07, "HISS": 0.04, "r²SCAN": 0.03}, {"member": "(-2/-3)", "note": "-3 is never the stable charge. Its own record has further notes. HSE06's is over 2.5."}]}]}